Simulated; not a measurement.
{"formula": "MoNi9Ge2", "space_group": "P4/mmm", "property": "optical response and colour of a metal", "method": {"name": "r²SCAN", "program": "dft", "known_error": "In our tests on 21 metals, its reflectance near 633 nm missed the measured one by 4 percentage points in the median, but by 19 to 28 in copper, TiN and AuAl₂, and in an earlier test by 38 in VN."}, "notes": ["The spectrum is that of independent particles, without local fields or spin–orbit coupling. The free electrons' damping isn't calculated, but taken as 0.1 eV. The transitions between bands are smeared by 0.1 eV, and their lifetimes, which would smooth peaks and dips, are left out.", "A reflectance is a flat surface's at normal incidence, and the colour is that of its mirror reflection in daylight. They and ε are means over polarisations. The film is free-standing and has that mean ε, and the sunlight is AM1.5G. The sphere is far smaller than the wavelength, and a value for a range is a mean over photon energy.", "The lowest plasmon is taken as the first energy at which ε₁ rises through zero with an ε₂ under 2, or under 5 if that zero is sharp. The strongest peak of energy loss can lie far higher. Over 8 eV ε₁ often grazes zero, so the plasmon can be many eV wide, and another zero could have counted. Its energy hasn't been tested against measurement."], "values": {"unscreened_plasma_energy_of_free_electrons_eV": 2.58, "least_unscreened_plasma_energy_over_polarisations_eV": 1.79, "polarisation_of_plasmon_and_onset": "across c", "lowest_plasmon_eV": 17.7, "interband_onset_eV": null, "reflectance_percent": {"450 nm": 62, "550 nm": 65, "633 nm": 65, "650 nm": 66}, "permittivity_at_633_nm": {"ε1": -8.1, "ε2": 29}, "interband_ε2": {"0.5 eV": 49, "0.75 eV": 59, "1 eV": 53, "1.25 eV": 62, "1.5 eV": 51, "2 eV": 29, "3 eV": 15, "5 eV": 8.0}, "plasmonic_quality_−ε1/ε2_at_633_nm": 0.27, "colour_CIELAB": {"L*": 84, "a*": 0, "b*": 3, "C*": 3}, "sunlight_absorbed_by_an_opaque_piece_percent": 35, "daylight_through_a_10_nm_film_percent": 15, "width_of_hyperbolic_range_eV": 0.0, "absorption_of_a_small_sphere_in_water_um2_per_um3": {"400 to 700 nm": 12, "700 to 1350 nm": 2.6}, "mean_interband_ε2_from_800_to_2500_nm": 56}, "structure": {"cell": {"a": 3.554, "c": 10.677}, "sites": [["Mo", "1a", 0, 0, 0], ["Ni", "1c", 0.5, 0.5, 0], ["Ni", "2e", 0, 0.5, 0.5], ["Ni", "2h", 0.5, 0.5, 0.3336], ["Ni", "4i", 0, 0.5, 0.1676], ["Ge", "2g", 0, 0, 0.3386]], "relaxed_in": "r²SCAN", "starting_structure": "a calculated one from the Alexandria database"}, "ground_state": {"method": "r²SCAN", "program": "dft", "energy_above_hull_meV_per_atom": 40, "magnetic_order": "none"}, "notes_on_the_results": {"notes": ["The free electrons' plasma energy is 2.58 eV (2.9 across c and 1.8 along c). The plasmon is given for light polarised across c, where the crystal conducts best. That polarisation's ε₁ first rises through zero at 0.48 eV, but with an ε₂ of 57 that is too damped to count as a plasmon. The lowest zero that is sharp, or has little loss, is the plasmon at 17.70 eV.", "For light polarised across c, the ε₂ of the transitions between bands is already over 1 at 0.3 eV, the lowest energy that is looked at, so no onset is given. A clear window, in which it stays under 1 just above the plasmon, is looked for only where the plasmon lies under 5 eV.", "At 633 nm, depending on the polarisation, it reflects 67% across c and 61% along c, a contrast of 5 points by the unrounded values.", "The absorption of a small sphere of it in water has no strong, clear peak between 0.5 and 5 eV, but rises to 62 μm² per μm³ by 5 eV. The sphere's plasmon needs ε₁ near −3.5 and a small ε₂.", "From 0.3 eV, the lowest energy that is looked at, to 0.48 eV, ε₁ is negative for one polarisation and positive for another, and that is the widest of several such stretches. But to count as hyperbolic it has to be larger in size than ε₂ in both, and no such range is 0.05 eV wide. Within that stretch it comes nearest at 0.35 eV, where ε is −34 + 99i across c and 26 + 75i along c."]}, "run_times": {"this_property": ["r²SCAN single point with independent-particle optics (12 atoms, 432 k-points, 200 bands, k·p interpolation between the k-points): 3.6 min on 4 vCPUs (Intel Xeon)."]}}